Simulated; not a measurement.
{"formula": "Ti3Co4Ge4", "space_group": "Immm", "property": "altermagnetism and spin splitting", "method": {"name": "r²SCAN", "program": "dft", "known_error": "Its classing of a given order agreed with a second analysis for all 137 antiferromagnets in our tests, so it is as sure as the calculated order and structure."}, "notes": ["The remaining notes are on the crystal's structure and ground state.", "r²SCAN puts the magnetic metals Cr, Fe and Co too low in energy beside many of their compounds, so one that has been made can seem unstable, most of all where that element is among its competing phases.", "r²SCAN can give a metal moments that are too large, or that the real one lacks, and can choose the wrong order."], "values": {"is_altermagnet": false, "largest_spin_moment_within_a_sphere_μB": 1.0, "best_other_order_less_best_altermagnet_meV_per_magnetic_atom": -26}, "structure": {"cell": {"a": 3.74, "b": 6.471, "c": 12.446}, "sites": [["Ti", "2a", 0, 0, 0], ["Ti", "4j", 0.5, 0, 0.3727], ["Co", "8l", 0, 0.3006, 0.323], ["Ge", "4h", 0, 0.199, 0.5], ["Ge", "4i", 0, 0, 0.2171]], "relaxed_in": "r²SCAN", "starting_structure": "a calculated one from the Alexandria database"}, "ground_state": {"method": "r²SCAN", "program": "dft", "energy_above_hull_meV_per_atom": 53, "magnetic_order": "antiferromagnetic"}, "notes_on_the_results": {"notes": ["In the calculated order, spins are parallel out to 2.58 Å, and opposed in half of the Co–Co pairs at 2.69 Å and in none at 3.74 Å. The real crystal's pattern can be another.", "It isn't an altermagnet, since a translation takes one spin's atoms to the other's, which makes the two spins' bands the same at every k-point. Of the orders that were searched, the best altermagnet lies 26 meV per Co higher. That compares the best order of each sort on the structure and k-points of the search's rougher runs, and so leaves out what each gains by relaxing."]}}